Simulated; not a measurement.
{"defect": "a vacancy of O", "passivant": "2 F", "place": "5.1 Å into the amorphous Al₂O₃ from interface 2, amorphous InGaZnO₄ over amorphous Al₂O₃", "stack": "amorphous Al₂O₃ on amorphous InGaZnO₄", "series": ["the passivants of one O vacancy (at O234, a vacancy of O) in a stack of amorphous Al₂O₃ on amorphous InGaZnO₄, by the passivant", "2 F at the O vacancy of amorphous Al₂O₃ in a stack of amorphous Al₂O₃ on amorphous InGaZnO₄, by its depth at interface 2, amorphous InGaZnO₄ over amorphous Al₂O₃"], "model": "The clean cell has 270 atoms and is 11.0 × 11.0 Å in the plane. It repeats 14 Å of amorphous InGaZnO₄ and 11 Å of amorphous Al₂O₃, with no vacuum. The periodic stack has 14 Å of amorphous InGaZnO₄ and 11 Å of amorphous Al₂O₃, with two abrupt interfaces and no hydrogen. Both glasses were melted and quenched together, with walls to keep their cations from mixing, on the learned potential NEP89, and then annealed on the learned potential PET-MAD, while a restraint kept the layers from polarising along the normal. This one was chosen from 8 that r²SCAN relaxed, by their energies, gaps, built-in fields and odd coordinations. r²SCAN aged it by keeping whichever of 630 local disturbances lowered it, and relaxed its atoms and its period at a fixed area. The disorder of so small a cell leaves a built-in field of about 0.4 V/nm in the amorphous InGaZnO₄, in r²SCAN. It is one model of many possible local structures.", "method": "Plane-wave PAW DFT in our DFT code, with waves that fade out about a cutoff of 510 eV and end at 561, the one k-point (¼, ¼, ¼) and 0.01 eV of Gaussian smearing. The meta-GGA r²SCAN and the screened hybrid HSE06 each relaxed all the atoms, at a fixed lattice. The learned potential PET-MAD, which knows no charge, relaxed 50 starts of the bare defect and 58 with the passivant, and proposed their forms. Rough neutral single points, and then the relaxed states' orbitals, suggested which charges could be stable with the Fermi level between about 0.1 and 4.2 eV on HSE06's scale below. No charge past ±4 was tried, nor past ±2 in a cell that differs from the clean one only by an O atom or an added H. r²SCAN relaxed the likeliest forms, and any that were built by rule, with the charge +2, +1 or 0 when bare and +2, +1 or 0 with the passivant. In each charge that the bare defect or the passivated one held, it also relaxed any new form among the lowest two that another learned potential found from those forms and 32 or more distortions. For the bare and the passivated defect that search had two rounds, whose starts and forms are counted together, repeats included. The second had more and other distortions, and handed up to twice as many forms to r²SCAN. In the end, in the model of the images, one Gaussian and its dipole were replaced, unless that gave a lower energy, by three Gaussian charges of either sign, at the defect's centre and 4 Å above and below it, which add up to its own and are fitted to the far atoms' potential. The forms were then ranked again. HSE06 relaxed the lowest of them, and further starts. Each charge's lowest state was then solved again with a free spin and a search for lower electronic states. A charge counts only if it stays at the defect, and its periodic images are removed by this study's own solution of Komsa and Pasquarello's model for layered dielectrics. The single points are only of the charges that HSE06 holds. So small a cell can't show a shallow level. A layer's band edges are calculated apart, in the same functional on a k-mesh, and lined up by the potential at its inner atoms. They are the bulk material's, and lack a thin layer's confinement, though a monolayer's are those of the lone sheet. A crystal's have r²SCAN's shift from spin–orbit coupling, which nothing else has, and a glass's lie in the tails of its bands. No energy has vibrations or temperature.", "known_errors": "Against 10 measured activation energies of H₂'s reaction with dangling bonds and of the H's loss, with zero-point terms, HSE06 was 0.35 eV off on average (16% of their size). That missed our marks, but beat predicting no change between like cases. The others' mean misses were: HISS 0.36 eV (17%), r²SCAN 0.39 eV (18%). At the Si and Ge of a channel, its barriers counted from H₂ in the gas were on average 0.33 eV too low (21%), and its energies to free an H atom 0.48 eV too high (18%). Some of the measured barriers count from H₂ dissolved in the oxide, which could move that first error by 0.1 eV (6%) either way. Those are all in Si, SiGe, SiC or SiO₂, and no other material's, passivant's or step's energy was checked. r²SCAN's anharmonic X–H stretches were on average 2.6% from 12 measured ones, some of them on free surfaces. That failed our check, as it did no better between like cases than predicting no change. Against 10 measured levels of dangling bonds at Si and SiC under SiO₂, HSE06 was 0.58 eV off on average (28% of the gap). That failed our check, as it did no better between like cases than predicting no change. On Si its +1/0 levels were on average 0.31 eV too low (28%), and its 0/−1 levels 0.13 eV too high (12%). On SiC those of a C adatom over a second-layer C, which may not be the measured centre, were 2.01 eV too high (62%). Against 46 measured levels of main-group defects in bulk crystals, placed in the middle of such stacks' channels, HSE06 gave a value for 43, and was 0.13 eV off on average (7% of the gap). That missed our marks, but beat predicting no change between like cases. Against 24 measured levels of transition metals placed likewise, HSE06 was 0.18 eV off on average (13% of the gap). That passed our check. Against 9 measured levels in insulators, which are less surely assigned, HSE06 gave a value for 7, and was 0.54 eV off on average (8% of the insulator's calculated gap), mostly too low. That missed our marks, but beat predicting no change between like cases. Against 36 measured valence offsets at insulators, HSE06 was 0.73 eV off on average (36% of their size), mostly too low. That missed our marks, but beat predicting no change between like cases. HSE06's isotropic hyperfine couplings were a median of 22% from 9 measured ones. That missed our marks, but beat predicting no change between like cases. This stack's HSE06 barrier for holes from amorphous InGaZnO₄ into amorphous Al₂O₃, as a mean over its interfaces, is 1.21 eV (127%) under one laboratory's measurement, and has the opposite sign, so which side's band edge is the higher is probably wrong here. A 4×4 k-mesh moved r²SCAN's formation energies of seven defects by up to 0.03 eV (about 1%) in a stack on Si that is 12 Å wide, and a Si vacancy's by 0.18 eV (about 5%) in one of 11 Å. The search for forms had one round unless the method says two, and it can miss a lower one, above all in a glass. After one round, a harder search put some charge over 0.1 eV lower in r²SCAN in 18 of 70 random defects, by 0.55 eV on average (19% of those formation energies) and up to 1.3. After two, a third round did so in 8 of 50 others, by 0.47 eV on average (23% of those formation energies) and up to 1.0. A state with fewer than two unpaired electrons had our DFT code's light search for lower electronic states, and its standard one lowered none of 180 such states. In 139 defects, VASP's r²SCAN levels on the same structures differed by 0.02 eV on average (0.8% of the first layer's HSE06 gap). In 73 cases drawn at random, a wider search from another seed found a passivated form over 0.1 eV lower in r²SCAN for 21, by up to 3.44 eV (74% of its binding energy). In 69 cases, VASP's r²SCAN binding energy on the same structures differed by 0.03 eV on average (0.5%).", "notes": ["The lone interstitial: In HSE06's charge −1 it brings the new bonds In21–O72, In39–O117, Al150–F271, Al154–O199, Al162–O239 and Al183–F271.", "In HSE06 the valence band of amorphous Al₂O₃ reaches into the gap of amorphous InGaZnO₄, to 0.31 eV, so a level or a Fermi level under that lies in that band.", "Bare: In r²SCAN charge +2 lies 0.22 eV lower, by its relaxation alone, once the defect has moved to a site nearby, which isn't counted here.", "Bare: In HSE06's charge +2 the stack has rebonded well beyond the defect, and an atom over 5 Å away has moved by over 1 Å. Its energy and levels include that rearrangement.", "Bare: No vacancy was annealed. An ionic glass can close up around an ionised one, so charge +2 may reach lower forms, which would raise its levels. In two bulk cells of amorphous IGZO, anneals gained 0.5 to 0.9 eV, though much of that may have been the glass's own ageing.", "Bare: The defect may have further levels in its own layer's wider gap, since a charge whose orbital lies in the bands of amorphous InGaZnO₄ can't be kept on it here.", "Bare: At a level outside the gap of amorphous InGaZnO₄, one of the two charges would in time give its carrier to those bands. It stays at the defect here, since this thin cell's gap is wider or its own atoms hold it.", "With the passivant: Other charges were tried only in r²SCAN, which gave none that HSE06 took up. This cell can't show a shallow level.", "With the passivant: The defect may have further levels in its own layer's wider gap, since a charge whose orbital lies in the bands of amorphous InGaZnO₄ can't be kept on it here.", "Bare: In a separate study of the same states, a cell of twice the area moved HSE06's level +2/+1 by -0.34 eV (13% of the gap). So the levels aren't converged to better than that."], "conventions": "Edges, levels and orbitals count from each functional's own valence edge of amorphous InGaZnO₄, where that layer comes nearest to the bare defect, though a lone interstitial inside that layer counts from the edge at its own place. A built-in field makes that edge vary with depth, which moves any energy that changes the charge. A binding energy is what it takes to remove the passivant, and a reaction energy is negative where passivation gives energy off. An energy at an edge or at mid-gap has the Fermi level there in amorphous InGaZnO₄, and each defect in its lowest held charge. Atoms keep their numbers in the clean stack, added ones follow those, and z runs across the layers. Each near atom is at its periodic image nearest the defect, so a bond may cross the cell's edge. An IAO charge is an atom's charge in our DFT code's intrinsic atomic orbitals.", "band_edges_eV": {"HSE06": {"amorphous InGaZnO₄": {"valence": 0.0, "conduction": 2.62}, "amorphous Al₂O₃": {"valence": 0.31, "conduction": 5.75}}, "HISS": {"amorphous InGaZnO₄": {"valence": 0.0, "conduction": 3.55}, "amorphous Al₂O₃": {"valence": 0.25, "conduction": 6.76}}, "TASK": {"amorphous InGaZnO₄": {"valence": 0.0, "conduction": 2.47}, "amorphous Al₂O₃": {"valence": 0.22, "conduction": 6.34}}, "r²SCAN": {"amorphous InGaZnO₄": {"valence": 0.0, "conduction": 1.51}, "amorphous Al₂O₃": {"valence": 0.28, "conduction": 4.66}}}, "binding_energy_eV": {"against 2 free F atoms": {"with both in charge 0": {"HSE06": 10.79, "HISS": 11.32, "r²SCAN": 11.39}, "at the valence edge": {"r²SCAN": 5.26}, "at mid-gap": {"HSE06": 5.64, "HISS": 5.74, "r²SCAN": 6.77}, "at the conduction edge": {"HSE06": 8.26, "HISS": 9.29, "r²SCAN": 8.28}}}, "reaction_energy_at_mid-gap_eV": {"exchanging atoms with F₂ molecules": {"HSE06": -4.09, "HISS": -4.45, "r²SCAN": -5.06}}, "effect on the gap of amorphous InGaZnO₄": {"bare, it has the charge +2 across the gap, as a fixed charge or an ionised donor; with the passivant, it is neutral across the gap": ["HSE06", "HISS", "r²SCAN"]}, "lowest_held_charges_as_the_Fermi_level_rises_through_that_gap": {"bare": {"HSE06": ["+2"], "HISS": ["+2"], "TASK": ["+2"], "r²SCAN": ["+2"]}, "passivated": {"HSE06": ["0"], "HISS": ["0"], "r²SCAN": ["0"]}}, "charge_transition_levels_eV": {"bare": {"+2/0": {"HISS": 4.57, "TASK": 3.41, "r²SCAN": 3.07}, "+1/0, which are never the lowest together in HSE06": {"HSE06": 3.06, "HISS": 3.75, "TASK": 2.44, "r²SCAN": 2.24}}, "passivated": "No deep level was found."}, "agreement_of_the_functionals": {"spread_of_the_binding_energy_at_mid-gap": "1.13 eV, or 20% of HSE06's binding energy", "all_give_the_reaction_with_the_elements_one_sign": true, "all_give_one_effect_on_the_gap": true}, "bare_at_mid-gap_in_HSE06": [{"charge": "+2", "net_spin_moment_mu_B": 0, "atoms": [{"atom": "Al167", "bonds_angstrom": {"O213": 1.77, "O220": 1.773, "O201": 1.802, "O270": 1.853}, "bond_angles_degrees": [96.7, 100.4, 112.1, 114.7, 114.8, 119.0], "iao_charge": 1.35, "iao_charge_in_the_clean_stack": 1.38}, {"atom": "Al158", "bonds_angstrom": {"O236": 1.709, "O267": 1.757, "O201": 1.848, "O249": 1.859}, "bond_angles_degrees": [98.3, 103.6, 104.8, 106.3, 122.7, 122.9], "iao_charge": 1.34, "iao_charge_in_the_clean_stack": 1.36}, {"atom": "Al150", "bonds_angstrom": {"O236": 1.764, "O233": 1.862, "O219": 1.874, "O270": 1.882, "O199": 1.898}, "iao_charge": 1.25, "iao_charge_in_the_clean_stack": 1.27}, {"atom": "Ga9", "bonds_angstrom": {"O93": 1.837, "O128": 1.837, "O92": 1.928, "O97": 1.965}, "bond_angles_degrees": [82.7, 96.9, 98.8, 102.2, 118.0, 158.9], "iao_charge": 1.09, "iao_charge_in_the_clean_stack": 1.07}, {"atom": "O89", "bonds_angstrom": {"Al160": 1.774, "Ga5": 1.956, "Al143": 1.997}, "bond_angles_degrees": [98.9, 120.0, 135.8], "iao_charge": -0.84, "iao_charge_in_the_clean_stack": -0.79}, {"atom": "In27", "bonds_angstrom": {"O257": 2.063, "O118": 2.097, "O116": 2.137, "O252": 2.231, "O198": 2.345}, "iao_charge": 1.26, "iao_charge_in_the_clean_stack": 1.25}, {"atom": "O69", "bonds_angstrom": {"Al170": 1.776, "Al148": 1.812, "In26": 2.295}, "bond_angles_degrees": [89.0, 107.4, 148.6], "iao_charge": -0.87, "iao_charge_in_the_clean_stack": -0.86}, {"atom": "O79", "bonds_angstrom": {"Al154": 1.73, "Al161": 1.791, "Al156": 1.9}, "bond_angles_degrees": [97.0, 129.6, 132.8], "iao_charge": -0.9, "iao_charge_in_the_clean_stack": -0.87}], "distances_across_the_defect_angstrom": {"Al167–Al150": 2.89, "Al158–Al150": 2.89, "Al167–Al158": 3.15}, "new_bonds_angstrom": {"In27–O252": 2.23, "O69–Al148": 1.81, "O73–Al151": 1.88, "O82–Al176": 2.02, "O86–Al185": 2.11, "O94–Al152": 1.84, "O139–Al141": 1.91, "Al146–O213": 2.04, "Al158–O201": 1.85, "Al167–O270": 1.85, "Al187–O249": 1.92}, "broken_bonds_angstrom": {"Ga9–O89": 2.82, "In27–O69": 2.64, "O79–Al174": 2.68, "O82–Al149": 2.72, "O94–Al148": 3.34, "O98–Al154": 2.72, "Al141–O219": 2.72, "Al148–O214": 2.62, "Al151–O236": 2.83, "Al152–O201": 3.31, "Al157–O270": 2.58, "Al161–O255": 2.47, "Al168–O250": 2.53, "Al184–O200": 2.58}, "largest_move_of_a_host_atom_angstrom": {"within 5 Å": 1.13, "beyond": 1.21}, "included_correction_for_periodic_images_eV": 0.42}], "passivated_in_HSE06": [{"charge": "0", "net_spin_moment_mu_B": 0, "atoms": [{"atom": "F271", "bonds_angstrom": {"Al158": 1.789, "Al159": 2.001}, "bond_angles_degrees": [99.3], "iao_charge": -0.5}, {"atom": "F272", "bonds_angstrom": {"Al167": 1.725, "Al150": 1.798}, "bond_angles_degrees": [150.3], "iao_charge": -0.48}, {"atom": "Al167", "bonds_angstrom": {"F272": 1.725, "O201": 1.738, "O220": 1.75, "O213": 1.833, "O200": 2.01}, "iao_charge": 1.37, "iao_charge_in_the_clean_stack": 1.38}, {"atom": "Al158", "bonds_angstrom": {"O236": 1.729, "O267": 1.758, "O249": 1.776, "F271": 1.789}, "bond_angles_degrees": [82.0, 102.6, 111.2, 112.6, 118.6, 121.8], "iao_charge": 1.39, "iao_charge_in_the_clean_stack": 1.36}, {"atom": "Al150", "bonds_angstrom": {"F272": 1.798, "O236": 1.83, "O199": 1.885, "O270": 1.913, "O233": 1.927, "O219": 2.214}, "iao_charge": 1.33, "iao_charge_in_the_clean_stack": 1.27}, {"atom": "O82", "bonds_angstrom": {"Al172": 1.888, "Al153": 1.966, "Al171": 2.011, "Al176": 2.089}, "bond_angles_degrees": [87.6, 91.9, 92.0, 94.3, 96.8, 175.5], "iao_charge": -0.87, "iao_charge_in_the_clean_stack": -0.87}, {"atom": "Al149", "bonds_angstrom": {"O105": 1.73, "O204": 1.756, "O130": 1.768, "O134": 1.776}, "bond_angles_degrees": [91.1, 99.5, 108.5, 114.3, 117.1, 124.6], "iao_charge": 1.31, "iao_charge_in_the_clean_stack": 1.29}, {"atom": "O139", "bonds_angstrom": {"Al166": 1.729, "Al151": 1.771, "Al141": 1.984}, "bond_angles_degrees": [97.4, 124.5, 133.5], "iao_charge": -0.9, "iao_charge_in_the_clean_stack": -0.88}], "distances_across_the_defect_angstrom": {"Al158–Al150": 2.82, "Al167–Al150": 3.4, "Al167–Al158": 3.64}, "new_bonds_angstrom": {"O82–Al176": 2.09, "O139–Al141": 1.98, "Al146–O213": 2.03, "Al150–F272": 1.8, "Al158–F271": 1.79, "Al159–F271": 2.0, "Al167–O200": 2.01, "Al167–F272": 1.72, "Al190–O211": 1.93, "Al192–O216": 2.06}, "broken_bonds_angstrom": {"O82–Al149": 2.63, "O139–Al142": 2.84, "Al145–O211": 2.68, "Al192–O260": 2.35}, "largest_move_of_a_host_atom_angstrom": {"within 5 Å": 0.54, "beyond": 0.58}, "included_correction_for_periodic_images_eV": 0.0, "near_atoms_angstrom": {"F272": [0.17, -0.73, -0.92], "F271": [-0.1, 0.91, 0.79], "Al150": [-1.6, -0.5, -0.77], "Al158": [-0.49, -0.49, 1.82], "Al167": [1.77, -0.07, -1.01], "O236": [-1.49, -1.45, 0.79], "O201": [2.38, -0.1, 0.62], "O199": [-1.48, 1.13, -1.72], "O220": [1.29, 1.47, -1.67], "O219": [-2.63, 0.99, 0.51], "O267": [0.93, -1.17, 2.62], "Al159": [-1.41, 2.23, 1.52], "O249": [-1.25, 0.77, 2.82], "Al183": [-0.11, 1.75, -2.65], "O270": [-1.61, -2.12, -1.77], "O213": [2.16, -1.42, -2.18], "Al152": [2.47, -0.08, 2.43], "O233": [-3.47, -0.97, -0.8], "O251": [0.18, 3.09, 2.02], "O196": [0.84, -3.6, -1.22], "O200": [3.59, 0.6, -1.53], "O71": [-1.97, 3.41, 0.13], "Al151": [-3.03, -2.56, 0.22], "Al174": [-0.9, -3.73, -1.33], "Al141": [-4.33, -0.09, 0.68], "O139": [-3.98, -1.84, 1.54], "Al166": [-3.92, -2.37, 3.19], "Al171": [1.8, 4.15, -3.72], "Al176": [4.07, 4.9, -1.9], "Al172": [4.35, 3.09, -4.24], "O82": [3.68, 4.83, -3.95], "O134": [1.48, 4.44, -5.57], "O204": [4.05, 3.25, -6.03], "Al149": [3.0, 4.59, -6.47], "Al153": [5.46, -5.37, -4.23], "O105": [3.54, -4.78, -6.71], "O130": [2.93, 4.33, -8.22]}}], "higher_forms_with_the_passivant": {"charge 0": {"r²SCAN": [{"eV_higher": 0.04, "net_spin_moment_mu_B": 0, "new_bonds_angstrom": {"O82–Al176": 2.15, "Al146–O213": 2.21, "Al150–F271": 1.88, "Al158–F271": 1.98, "Al158–F272": 1.83, "Al167–O200": 2.01, "Al167–F271": 1.88, "Al177–F272": 1.99}, "broken_bonds_angstrom": {"O82–Al149": 2.59, "Al184–O200": 2.68}}, {"eV_higher": 0.21, "net_spin_moment_mu_B": 0, "new_bonds_angstrom": {"O86–Al185": 1.96, "O139–Al141": 1.94, "Al146–O213": 2.13, "Al150–F271": 1.93, "Al150–F272": 1.81, "Al151–O270": 1.97, "Al158–O208": 1.96, "Al159–F271": 1.89, "Al167–F272": 1.73, "Al187–O249": 2.0, "Al192–O216": 2.07}, "broken_bonds_angstrom": {"O139–Al142": 2.79, "Al150–O270": 2.73}}, {"eV_higher": 0.26, "net_spin_moment_mu_B": 0, "new_bonds_angstrom": {"Al150–F272": 1.95, "Al158–F271": 1.88, "Al158–F272": 1.94, "Al167–F271": 1.85, "Al167–F272": 1.92}}, {"eV_higher": 0.3, "net_spin_moment_mu_B": 0, "new_bonds_angstrom": {"O82–Al176": 2.15, "Al146–O213": 2.02, "Al150–F272": 1.85, "Al152–F271": 1.88, "Al158–F271": 2.01, "Al158–F272": 2.0, "Al167–O200": 2.04, "Al167–F272": 1.88, "Al187–F271": 2.05}, "broken_bonds_angstrom": {"O82–Al149": 2.56, "Al184–O200": 2.59}}]}}, "charges_tried_and_not_held_with_the_passivant": {"r²SCAN": {"+2": "a hole lay in the stack's own filled states, wholly or in part", "+1": "the charge or a change of bonds went elsewhere in the stack"}}, "run_times": ["r²SCAN relaxation in our DFT code, 43 runs (269 to 271 atoms): 67 to 1,072 s each on 16 vCPUs (AMD EPYC, AMD EPYC 9R45, Intel Xeon, Intel Xeon Platinum 8488C).", "search of the defect's forms with the learned potential PET-MAD, 6 runs (269 to 271 atoms): 228 to 638 s each on 16 vCPUs (AMD EPYC, Intel Xeon).", "r²SCAN single point with a search for lower states in our DFT code, 7 runs (269 to 271 atoms): 120 to 304 s each on 16 vCPUs (AMD EPYC, Intel Xeon).", "r²SCAN rough single points on the proposed forms in our DFT code, 14 runs (269 to 271 atoms): 29 to 211 s each on 16 vCPUs (AMD EPYC, Intel Xeon).", "relaxations with a learned potential, and not DFT, 10 runs (269 to 271 atoms): 9 to 22 s each on one shared H100.", "HSE06 relaxation in our DFT code, 2 runs (269 to 270 atoms): 19 to 22 s each on one H200.", "HSE06 single point with a search for lower states in our DFT code, 4 runs (269 to 270 atoms): 34 to 40 s each on one H200.", "HSE06 relaxation in our DFT code (269 atoms): 297 s on 32 vCPUs (AMD EPYC).", "HSE06 relaxation in our DFT code, 3 runs (269 to 271 atoms): 332 to 887 s each on 16 vCPUs (AMD EPYC, Intel Xeon).", "HSE06 single point with a search for lower states in our DFT code, 2 runs (271 atoms): 622 to 721 s each on 32 vCPUs (AMD EPYC).", "HISS single point with a search for lower states in our DFT code, 3 runs (269 atoms): 52 to 60 s each on one H200.", "HISS single point with a search for lower states in our DFT code (270 atoms): 63 s on one H100.", "TASK single point with a search for lower states in our DFT code, 4 runs (269 to 270 atoms): 129 to 216 s each on 16 vCPUs (AMD EPYC).", "HISS single point with a search for lower states in our DFT code (271 atoms): 779 s on 32 vCPUs (AMD EPYC)."]}